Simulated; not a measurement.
{"formula": "ZnCr2O4", "space_group": "Fd-3m", "property": "relaxed structure and ground state", "method": {"name": "SCAN", "program": "VASP 6.6.1", "in_general": "The crystal is relaxed with density functional theory in VASP, a plane-wave PAW code, using SCAN, a meta-GGA functional, with spin. DFT starts from a learned potential's guess (PET-MAD or PET-OMat) where that lies near the starting structure, and from the starting structure too where the guess goes far. A few collinear magnetic orders are tried wherever a moment survives, and the relaxation keeps the starting symmetry unless such an order lowers it. All this is at 0 K, for perfectly ordered crystals, without zero-point energy, spin–orbit coupling, a Hubbard U or long-range dispersion forces. VASP gives the energies, forces and stresses, and our own optimiser moves the atoms and the cell, with the stress corrected for the finite cutoff."}, "caution": "Some of these results are doubtful; see the notes after them.", "values": {"volume_Å3_per_atom": 10.22, "density_g_per_cm3": 5.41, "formation_energy_eV_per_atom": -2.344, "band_gap_eV": 3.03, "least_direct_gap_eV": 3.03, "magnetic_order": "antiferromagnetic", "net_spin_moment_μB_per_formula_unit": 0.0, "largest_atomic_spin_moment_μB": 2.38}, "structure": {"origin_choice": 2, "cell": {"a": 8.304}, "sites": [["Zn", "8a", 0.125, 0.125, 0.125], ["Cr", "16d", 0.5, 0.5, 0.5], ["O", "32e", 0.2612, 0.2612, 0.2612]], "relaxed_in": "SCAN", "starting_structure": "a measured one from the Crystallography Open Database", "before_relaxation": {"space_group": "Fd-3m", "origin_choice": 2, "cell": {"a": 8.329}, "sites": [["Zn", "8a", 0.125, 0.125, 0.125], ["Cr", "16d", 0.5, 0.5, 0.5], ["O", "32e", 0.2666, 0.2666, 0.2666]]}}, "measured": ["Measured at 298 K: a = 8.329 Å (Levy, American Mineralogist, 2005; COD 9003703). The relaxed volume is 0.9% smaller. In the measured cell, the relaxed fractional coordinates put every atom within 0.08 Å of its measured place. One Zn atom's 4 nearest O in the measured crystal lie at a mean of 2.04 Å, and in the relaxed one the same atoms lie at a mean of 1.96 Å. Either the calculation or the measurement may be at fault, since published coordinates are often much less sure than the cell."], "notes_on_the_results": {"notes": ["Relaxed ZnCr₂O₄: space group Fd-3m, 14 atoms in the primitive cell, 10.22 Å³ per atom, 5.41 g/cm³", "Neighbours: Zn has 4 O at 1.96 Å [ZnO₄ tetrahedron]. Cr has 6 O at 1.99 Å [CrO₆ octahedron, angles 85 to 95°]. O has 1 Zn at 1.96 Å and 3 Cr at 1.99 Å. The shortest Cr–Cr distance is 2.94 Å, Zn–Cr 3.44 Å and Zn–Zn 3.60 Å.", "Formation energy: −2.344 eV per atom, from hcp Zn (space group P6_3/mmc), antiferromagnetic bcc Cr (space group Im-3m) and O₂ molecules.", "Magnetism: antiferromagnetic, with no net moment. Spins are opposed in 2/3 of the Cr–Cr pairs at 2.94 Å. The spins form (210) layers 0.9 Å apart, two up and two down. The moments within atomic spheres, whose radii are about 0.4 of each atom's shortest bond and so grow with it, are Cr ±2.38 μB.", "This is the lowest state found from six collinear starts. On the structure relaxed from parallel spins, rougher runs with fewer k-points give the states these energies in meV per Cr, by the share of Cr–Cr pairs that are opposed: this order (2/3 at 2.94 Å and 1/3 at 5.10 Å), −34; 2/3 at 2.94 Å and 2/3 at 5.10 Å, −34; half at 2.94 Å and half at 5.10 Å, −26; 1/3 at 2.94 Å and 2/3 at 5.10 Å, −17.1; parallel, 0. With each relaxed and with the full k-points, this state lies 40 meV per Cr below parallel spins. The list leaves out the state without moments, which lies at +2430.", "This order shifts atoms by up to 0.01 Å, which is averaged out in the structure above.", "Band gap (SCAN): 3.03 eV, direct. That is in the zone of the magnetic cell, which is twice as large as the crystal's primitive cell and folds its bands."]}, "run_times": {"this_calculation": ["VASP, SCAN single point, 10 runs: from 1.9 min (14 atoms, 3×3×3 k-mesh, light settings) to 17 min (28 atoms, 32 k-points, spin-polarised, light settings) on 4 vCPUs, summing to 67 min.", "VASP, SCAN single point (28 atoms, 72 k-points, spin-polarised): 11 min on 16 vCPUs (AMD EPYC).", "The learned potential PET-OMat, finite-difference Hessian to precondition DFT's relaxation, 3 runs: from 10 s (14 atoms) to 13 s (28 atoms) on 4 vCPUs (AMD EPYC), summing to 35 s.", "VASP, SCAN relaxation, 3 runs (3×3×3 k-mesh, spin-polarised): from 7.1 min (14 atoms, 3 steps) to 25 min (28 atoms, 4 steps) on 16 vCPUs (AMD EPYC), summing to 56 min.", "VASP, SCAN single point with band energies (28 atoms, 72 k-points, bands at 117 k-points, spin-polarised): 49 min on 16 vCPUs (AMD EPYC).", "Together these used 36 vCPU-hours."]}}